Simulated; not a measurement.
{"formula": "Cd2SeS", "space_group": "P-4m2", "property": "Raman spectrum", "method": {"name": "harmonic modes at Γ, from force constants by displacements in r²SCAN+rVV10, and Born charges and Raman tensors by perturbation theory in r²SCAN, with Placzek's formula for a powder's areas at 532 nm and 300 K, off resonance", "program": "The DFT code, with our own scripts for the modes, their symmetries and their areas", "known_error": "In our tests on 40 insulators, half of 110 measured Raman lines were met within 1.4%, and nine in ten within 7%; the line of largest area was the one that is measured strongest in 8 of 10 crystals (whose spectra we took from memory), and no efficiency was set against a measured one."}, "notes": ["Strongest means of largest area. Widths aren't calculated, and a narrow line may stand taller.", "Only a few kinds of bond are examined in naming a mode's motion, so it may also stretch others.", "The remaining notes are on the crystal's structure and ground state.", "The gap in r²SCAN+rVV10 is typically 20 to 30% too narrow, by our tests."], "caution": "Some of these results are doubtful; see the notes after them.", "values": {"lines_allowed_by_symmetry": 6, "strongest_line_cm-1": 145, "strongest_line_percent_of_area": 32, "strongest_line_efficiency_1e-9_per_cm_per_sr": 80, "total_efficiency_1e-9_per_cm_per_sr": 250, "lines": [{"frequency_cm-1": 45, "symmetry": "E", "area_percent_of_strongest": null, "kinetic_energy_and_motion": "Cd 81%"}, {"frequency_cm-1": 145, "symmetry": "A1", "area_percent_of_strongest": 100, "kinetic_energy_and_motion": "Cd 100%"}, {"frequency_cm-1": 177, "symmetry": "E", "area_percent_of_strongest": 69, "kinetic_energy_and_motion": "Se 61%, Cd 37%; stretches Cd–Se"}, {"frequency_cm-1": 177, "symmetry": "B2", "area_percent_of_strongest": 29, "kinetic_energy_and_motion": "Se 70%, Cd 29%; stretches Cd–Se"}, {"frequency_cm-1": 253, "symmetry": "E", "area_percent_of_strongest": 73, "kinetic_energy_and_motion": "S 81%, Cd 15%; stretches Cd–S"}, {"frequency_cm-1": 254, "symmetry": "B2", "area_percent_of_strongest": 46, "kinetic_energy_and_motion": "S 89%; stretches Cd–S"}], "optical_modes_by_where_symmetry_allows_them": {"Raman": "A1", "Raman and infrared": "2B2 + 3E"}, "mean_electronic_permittivity": 6.0}, "structure": {"cell": {"a": 4.226, "c": 5.973}, "sites": [["Cd", "2g", 0, 0.5, 0.2621], ["Se", "1a", 0, 0, 0], ["S", "1c", 0.5, 0.5, 0.5]], "relaxed_in": "r²SCAN+rVV10", "starting_structure": "a calculated one from the Open Quantum Materials Database"}, "ground_state": {"method": "r²SCAN+rVV10", "program": "dft", "energy_above_hull_meV_per_atom": 7, "magnetic_order": "none"}, "notes_on_the_results": {"notes": ["Its lines under 50 cm⁻¹ aren't counted among the strongest, in the shares or in the efficiencies. They lie close to the laser's own line, and their areas go nearly as the inverse square of an unsure frequency. As calculated, and in percent of the strongest line above 50 cm⁻¹, the area is 5 at 45 cm⁻¹.", "The line at 253 cm⁻¹ is 73% as strong as the strongest, so the calculation's error could make them change places.", "In the vibration at 145 cm⁻¹, with the largest move of an atom taken as 0.1 Å, the first-order changes of length include +0.06 Å for Cd–S (2.55 Å long) and −0.06 Å for Cd–Se (2.63 Å long).", "With a least direct gap of only 1.21 eV in r²SCAN+rVV10, the Raman strengths are rough, and in our test a gap of 1.2 eV gave ZnO the wrong strongest line. They grow fast as a gap narrows, so any error in the gap shows in them, and a laser of 2.33 eV that is near the real gap, or above it, gives other strengths, by resonance.", "Polar modes are given at their transverse frequencies, with only the Raman area that is scattered within about 15 cm⁻¹ of those. Their longitudinal and oblique waves scatter at other frequencies, up to 284 cm⁻¹, and are left out of the lines, the total and the shares.", "A separate calculation of its harmonic spectrum, by frozen waves, found no imaginary mode at its own wavevectors."]}, "run_times": {"this_property": ["r²SCAN+rVV10 finite-difference Γ-point phonons with their ground state (4 atoms, 216 k-points): 23 s on 16 vCPUs (AMD EPYC).", "r²SCAN DFPT permittivity and Born charges with their ground state (4 atoms, 216 k-points, 1,000-point k-mesh for the density and further k-points of its own for the field's response): 80 s on 4 vCPUs (AMD EPYC).", "r²SCAN DFPT Raman tensors and χ⁽²⁾ with their ground state (4 atoms, 144 k-points, 968-point k-mesh for the density and further k-points of its own for the field's response): 2.9 min on 16 vCPUs (AMD EPYC).", "Together these used 58 vCPU-minutes."]}}